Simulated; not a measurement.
{"formula": "ScCo2", "space_group": "R3m", "property": "relaxed structure and ground state", "method": {"name": "r²SCAN0", "program": "dft", "in_general": "The crystal is relaxed with density functional theory in a plane-wave PAW code, using r²SCAN0, a hybrid of r²SCAN with a quarter of exact exchange, with spin. DFT starts from a learned potential's guess (PET-MAD or PET-OMat) where that lies near the starting structure, and from the starting structure too where the guess goes far. A few collinear magnetic orders are tried wherever a moment survives, and the relaxation keeps the starting symmetry unless such an order lowers it. All this is at 0 K, for perfectly ordered crystals, without zero-point energy, spin–orbit coupling, a Hubbard U or long-range dispersion forces. Here r²SCAN relaxes each crystal first and searches its magnetic orders. r²SCAN0 then relaxes it again on a coarser k-mesh, and its energy is corrected to the usual mesh by the change that r²SCAN shows between the two. In HSE06, where we tested it, that leaves an error of about 2 meV per atom in an insulator, and up to 20 in a metal. Where both functionals give a crystal no moments and a gap of over 0.15 eV, and r²SCAN shows that the coarser mesh displaces its structure, that is corrected in the same way.", "caveats": ["In a magnetic alloy or element, r²SCAN0 has several states of the d orbitals, and one of lower symmetry may lie below this one. In our tests in HSE06 one did in four of eight such metals, by 0.04 to 0.21 eV per atom. Opposed spins can themselves lower the symmetry and reach such a state, so the difference between the two orders may be off by as much.", "The hcp Co that was compared keeps the crystal's symmetry. In our tests in HSE06, a state of its d orbitals with lower symmetry lay up to 0.11 eV per atom below that, though still above fcc Co."]}, "notes": ["r²SCAN0 began from r²SCAN's result, and ran on a coarser k-mesh. Its energy is corrected to the usual mesh by the change that r²SCAN shows between the two, which in a metal leaves it uncertain by 5 to 20 meV per atom.", "The hcp Co that was compared keeps the crystal's symmetry. In our tests in HSE06, a state of its d orbitals with lower symmetry lay up to 0.11 eV per atom below that, though still above fcc Co."], "structure": {"cell": {"a": 4.871, "c": 13.489}, "sites": [["Sc", "3a", 0, 0, 0], ["Sc", "3a", 0, 0, 0.2264], ["Co", "3a", 0, 0, 0.6094], ["Co", "9b", 0.1679, 0.8321, 0.4455]], "relaxed_in": "r²SCAN0", "starting_structure": "a measured one from the Crystallography Open Database", "before_relaxation": {"space_group": "Fd-3m", "origin_choice": 2, "cell": {"a": 6.89}, "sites": [["Sc", "8a", 0.125, 0.125, 0.125], ["Co", "16d", 0.5, 0.5, 0.5]]}}, "values": {"volume_Å3_per_atom": 15.4, "density_g_per_cm3": 5.85, "formation_energy_eV_per_atom": -0.259, "band_gap_eV": 0.0, "magnetic_order": "antiferromagnetic", "net_spin_moment_μB_per_formula_unit": 0.0, "largest_atomic_spin_moment_μB": 2.1}, "measured": ["The calculation began from the structure of COD 1524430 (Voprosy Teorii i Primeneniya Redkozem Metal., Akad. Nauk SSSR 1983, 153, 1964)."], "notes_on_the_results": {"notes": ["Relaxed ScCo₂: space group R3m, 6 atoms in the primitive cell, 15.40 Å³ per atom, 5.85 g/cm³", "The crystal began in space group Fd-3m with 6 atoms in the primitive cell, and lost some of that symmetry.", "Neighbours: Sc1 has 12 Co (6 at 2.87, 3 at 2.92 and 3 at 3.29 Å) and 4 Sc (1 at 3.05 and 3 at 3.16 Å). Sc2 has 12 Co (6 at 2.88, 3 at 2.89 and 3 at 3.28 Å) and 4 Sc (1 at 3.05 and 3 at 3.16 Å). Co1 has 6 Co (3 at 2.63 and 3 at 2.68 Å) and 6 Sc (3 at 2.89 and 3 at 2.92 Å) [icosahedron]. Co2 has 6 Co at 2.42 to 2.68 Å and 6 Sc (4 at 2.87 to 2.88 and 2 at 3.28 to 3.29 Å) [icosahedron].", "Formation energy: −0.259 eV per atom, from hcp Sc (space group P6_3/mmc, ferromagnetic in the lowest state that our search found in r²SCAN0, unlike the real metal) and hcp Co (space group P6_3/mmc, antiferromagnetic in the lowest state that our search found in r²SCAN0, unlike the real metal).", "Magnetism: antiferromagnetic, with no net moment. Spins are parallel out to 2.45 Å, and opposed in all of the Co1–Co2 pairs at 2.63 Å and in none at 2.68 Å. The spins form (001) layers 2.3 Å apart, two up and two down. The moments within atomic spheres, whose radii are about 0.4 of each atom's shortest bond and so grow with it, are Sc2 ±0.22, Sc1 ±0.51, Co2 ±2.09, Co1 ±1.99 μB. r²SCAN searched the magnetic orders from seven collinear starts, and its best whose large Co spins aren't parallel was then relaxed in r²SCAN0 too. In r²SCAN0 that lies 176 meV per Co below the state whose large Co spins are parallel, give or take 30 on these k-meshes. In r²SCAN itself, the best order with opposed spins lies 72 meV per Co above parallel spins.", "A second start, with a U on the open shells, didn't converge in at least one of the states that were compared. So a lower state may have been missed, which can lie 0.2 eV per atom below this one. In a magnetic alloy or element, r²SCAN0 has several states of the d orbitals, and one of lower symmetry may lie below this one. In our tests in HSE06 one did in four of eight such metals, by 0.04 to 0.21 eV per atom. Opposed spins can themselves lower the symmetry and reach such a state, so the difference between the two orders may be off by as much.", "r²SCAN had relaxed the crystal to 13.67 Å³ per atom.", "Band gap (r²SCAN0): none, so it is a metal."]}, "run_times": {"this_calculation": ["r²SCAN single point, 2 runs (6 atoms, spin-polarised): 6 s (5×5×5 k-mesh) and 7 s (7×7×7 k-mesh, light settings) on 4 vCPUs.", "r²SCAN relaxation (6 atoms, 8×8×8 k-mesh, spin-polarised, 5 steps): 3 s on one H100 GPU.", "r²SCAN relaxation, 3 runs (spin-polarised): from 7 s (6 atoms, 8×8×8 k-mesh, 2 steps) to 21 s (12 atoms, 256 k-points, 7 steps) on 16 vCPUs, summing to 37 s.", "r²SCAN single point, 13 runs: from 4 s (6 atoms, 7×7×7 k-mesh, light settings) to 80 s (12 atoms, 578 k-points, spin-polarised) on 4 vCPUs, summing to 3.9 min.", "r²SCAN single point (12 atoms, 500 k-points, spin-polarised): 35 s on 16 vCPUs (Intel Xeon).", "r²SCAN0 single point, 5 runs (spin-polarised): from 99 s (6 atoms, 6×6×6 k-mesh) to 23 min (12 atoms, 108 k-points) on 16 vCPUs, summing to 41 min.", "r²SCAN0 single point, with its SCF unconverged, 2 runs (6 atoms, 6×6×6 k-mesh, spin-polarised): 16 to 69 s each on 16 vCPUs.", "r²SCAN0 relaxation, 3 runs (spin-polarised): from 5.6 min (6 atoms, 6×6×6 k-mesh, 6 steps) to 36 min (12 atoms, 108 k-points, 9 steps) on 16 vCPUs, summing to 57 min.", "Together these used 27 vCPU-hours and 3 s of an H100."]}}